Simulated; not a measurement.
{"formula": "Cd4BeS5", "space_group": "I-4", "property": "Raman spectrum", "method": {"name": "harmonic modes at Γ, from force constants, Born charges and Raman tensors by perturbation theory in r²SCAN, with Placzek's formula for a powder's areas at 532 nm and 300 K, off resonance", "program": "The DFT code, with our own scripts for the modes, their symmetries and their areas", "known_error": "In our tests on 40 insulators, half of 110 measured Raman lines were met within 1.4%, and nine in ten within 7%; the line of largest area was the one that is measured strongest in 8 of 10 crystals (whose spectra we took from memory), and no efficiency was set against a measured one."}, "notes": ["Strongest means of largest area. Widths aren't calculated, and a narrow line may stand taller.", "Only a few kinds of bond are examined in naming a mode's motion, so it may also stretch others.", "The remaining notes are on the crystal's structure and ground state.", "The gap in r²SCAN is typically 20 to 30% too narrow, by our tests."], "caution": "Some of these results are doubtful; see the notes after them.", "values": {"lines_allowed_by_symmetry": 20, "strongest_line_cm-1": 318, "strongest_line_percent_of_area": 32, "strongest_line_efficiency_1e-9_per_cm_per_sr": 330, "total_efficiency_1e-9_per_cm_per_sr": 1000, "lines": [{"frequency_cm-1": 63, "symmetry": "A", "area_percent_of_strongest": 1, "kinetic_energy_and_motion": "Cd 89%"}, {"frequency_cm-1": 65, "symmetry": "B", "area_percent_of_strongest": 1, "kinetic_energy_and_motion": "Cd 89%"}, {"frequency_cm-1": 69, "symmetry": "E", "area_percent_of_strongest": 11, "kinetic_energy_and_motion": "Cd 88%"}, {"frequency_cm-1": 74, "symmetry": "A", "area_percent_of_strongest": 4, "kinetic_energy_and_motion": "Cd 90%"}, {"frequency_cm-1": 94, "symmetry": "E", "area_percent_of_strongest": 63, "kinetic_energy_and_motion": "Cd 88%"}, {"frequency_cm-1": 102, "symmetry": "B", "area_percent_of_strongest": 16, "kinetic_energy_and_motion": "Cd 89%"}, {"frequency_cm-1": 134, "symmetry": "A", "area_percent_of_strongest": 9, "kinetic_energy_and_motion": "Cd 99%"}, {"frequency_cm-1": 202, "symmetry": "E", "area_percent_of_strongest": 28, "kinetic_energy_and_motion": "S 65%, Cd 29%; shifts BeS₄ groups"}, {"frequency_cm-1": 208, "symmetry": "B", "area_percent_of_strongest": 13, "kinetic_energy_and_motion": "S 65%, Cd 29%; shifts BeS₄ groups"}, {"frequency_cm-1": 254, "symmetry": "A", "area_percent_of_strongest": 4, "kinetic_energy_and_motion": "S 87%; turns BeS₄ groups"}, {"frequency_cm-1": 263, "symmetry": "E", "area_percent_of_strongest": 2, "kinetic_energy_and_motion": "S 90%; turns BeS₄ groups"}, {"frequency_cm-1": 264, "symmetry": "B", "area_percent_of_strongest": 4, "kinetic_energy_and_motion": "S 92%; stretches Cd–S"}, {"frequency_cm-1": 273, "symmetry": "E", "area_percent_of_strongest": 7, "kinetic_energy_and_motion": "S 93%; stretches Cd–S"}, {"frequency_cm-1": 286, "symmetry": "B", "area_percent_of_strongest": 5, "kinetic_energy_and_motion": "S 91%; stretches Cd–S"}, {"frequency_cm-1": 290, "symmetry": "B", "area_percent_of_strongest": 5, "kinetic_energy_and_motion": "S 95%; bends BeS₄ groups"}, {"frequency_cm-1": 302, "symmetry": "E", "area_percent_of_strongest": 27, "kinetic_energy_and_motion": "S 92%; stretches Cd–S"}, {"frequency_cm-1": 302, "symmetry": "A", "area_percent_of_strongest": 5, "kinetic_energy_and_motion": "S 91%; bends BeS₄ groups"}, {"frequency_cm-1": 318, "symmetry": "A", "area_percent_of_strongest": 100, "kinetic_energy_and_motion": "S 99%; stretches Be–S symmetrically"}, {"frequency_cm-1": 473, "symmetry": "B", "area_percent_of_strongest": 4, "kinetic_energy_and_motion": "Be 88%; stretches Be–S antisymmetrically"}, {"frequency_cm-1": 479, "symmetry": "E", "area_percent_of_strongest": 6, "kinetic_energy_and_motion": "Be 88%; stretches Be–S antisymmetrically"}], "optical_modes_by_where_symmetry_allows_them": {"Raman": "6A", "Raman and infrared": "7B + 7E"}, "mean_electronic_permittivity": 5.45}, "structure": {"cell": {"a": 8.922, "c": 5.691}, "sites": [["Cd", "8g", 0.1045, 0.2902, 0.4999], ["Be", "2a", 0, 0, 0], ["S", "2c", 0, 0.5, 0.25], ["S", "8g", 0.0837, 0.8217, 0.786]], "relaxed_in": "r²SCAN", "starting_structure": "a calculated one, made by putting other elements into a structure from the Materials Project or the Crystallography Open Database and relaxing it with the learned potential PET-OMat"}, "ground_state": {"method": "r²SCAN", "program": "dft", "energy_above_hull_meV_per_atom": 25, "magnetic_order": "none"}, "notes_on_the_results": {"notes": ["In the vibration at 318 cm⁻¹, with the largest move of an atom taken as 0.1 Å, the first-order changes of length include +0.10 Å for Be–S (2.14 Å long) and −0.05 to +0.01 Å for Cd–S (2.53 to 2.55 Å long, and changing most at 2.55).", "For the three strongest lines, the sites with at least 15% of the kinetic energy are: S2 (99%) in the A line at 318 cm⁻¹; Cd (88%) in the E line at 94 cm⁻¹; S2 (63%) and Cd (29%) in the E line at 202 cm⁻¹. An element's sites are numbered in the structure's order.", "With a least direct gap of only 2.04 eV in r²SCAN, the Raman strengths are rough, and in our test a gap of 1.2 eV gave ZnO the wrong strongest line. They grow fast as a gap narrows, so any error in the gap shows in them, and a laser of 2.33 eV that is near the real gap, or above it, gives other strengths, by resonance.", "Polar modes are given at their transverse frequencies, with only the Raman area that is scattered within about 15 cm⁻¹ of those. Their longitudinal and oblique waves scatter at other frequencies, up to 507 cm⁻¹, and are left out of the lines, the total and the shares.", "A separate calculation of its harmonic spectrum, by frozen waves, found no imaginary mode at its own wavevectors."]}, "run_times": {"this_property": ["r²SCAN DFPT Γ-point phonons, permittivity and Born charges with their ground state (10 atoms, 81 k-points, further k-points of its own for the field's response): 49 s on 16 vCPUs (AMD EPYC).", "r²SCAN DFPT Raman tensors and χ⁽²⁾ with their ground state (10 atoms, 4×4×4 k-mesh, 7×7×7 k-mesh for the density and further k-points of its own for the field's response): 3.1 min on 16 vCPUs (AMD EPYC).", "Together these used 63 vCPU-minutes."]}}